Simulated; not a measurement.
{"material": "amorphous SiO₂/largely crystalline HfO₂ with an oxide layer of 50% P and 50% Zr", "family": "dipole layers between amorphous silica and largely crystalline hafnia", "design": {"dopant": "Zr", "codopant": "P", "share": 50}, "added_cations_1e14_per_cm2": {"P": 3.63, "Zr": 3.63}, "method": "Learned potentials made this structure. NEP89 quenched the two films, and PET-MAD relaxed them, and then, with every mass set to 25 u, melted the middle of the stack at 5000 K, held it at 3200 K for 4.5 ps, cooled it to 1400 K in 9 ps and then to 100 K, and relaxed it. r²SCAN at 500 eV (PAW, Γ point, dipole correction) then relaxed it for up to 12 steps, towards 0.12 eV/Å. Atoms tagged 0 stayed where the potentials put them, and those tagged 2 moved as one body. The undoped stacks' and crystalline oxides' values were calculated beforehand in the DFT code, with the same PAW files. A threshold shift is the vacuum step of a blank, which is the same stack with a layer of HfO₂, less this stack's. In trials with P alone, no chain of bonds joined the silica to the hafnia in 3 of 16 cells. The shift of such a cell is that of two separate faces with the oxide between them, and not of a bonded gate stack.", "check_against_measurements": "This method missed its check: for six elements, differences between mean shifts were 0.32 V off, where 0.25 was allowed and predicting no change gives 0.44. That supports a large change's direction, and not its size. The other quantities are unchecked. No measured shift was compared for P. No measured shift was compared for Zr.", "limits": "There is no silicon channel, gate metal or fixed charge, and the layer was put at the interface by hand. The potentials have no explicit long-range electrostatics. PET-MAD's energies favour large dipoles more than r²SCAN's do, so it probably exaggerates differences between layers. The slab's free faces can set its gap. The melt's height is fixed by an assumed volume for each oxide, which the added thickness mostly repeats.", "note": "This is one small glass. Its step scatters from glass to glass by 0.6 to 1.2 V, depending on the layer, so only the mean of many is a prediction. A state's shares are as the DFT code divides it among the atoms, and another division would give other shares.", "zero_of_the_shifts": "The blank only adds HfO₂ to HfO₂, which should shift nothing, yet its vacuum step lies 0.26 ± 0.05 V from that of the stack with no layer, for an unknown cause. So the zero of these shifts is unsure by about that much, and those from the blank were mostly more negative than the measured ones.", "threshold_shift_of_all_cells_V": {"mean": -0.347, "standard_error": 0.082, "cells": 127, "mean_from_the_stack_with_no_layer": -0.082}, "r2SCAN": {"vacuum_step_hafnia_less_silica_eV": -0.48, "slab_gap_eV": 4.121, "highest_filled_state_shares": {"O": 0.95, "Si": 0.0, "Hf": 0.05, "Zr": 0.0, "P": 0.0}, "lowest_empty_state_shares": {"O": 0.36, "Si": 0.0, "Hf": 0.63, "Zr": 0.0, "P": 0.0}, "threshold_shift_V": -0.885, "largest_force_left_eV_per_angstrom": 0.076, "dopants": {"P": {"effective_coordination_number": 3.94, "oxygen_bond_angstrom": 1.536, "share_of_its_oxygens_on_Si": 0.0, "share_of_its_oxygens_on_Hf": 0.6}, "Zr": {"effective_coordination_number": 5.48, "oxygen_bond_angstrom": 2.081, "share_of_its_oxygens_on_Si": 0.24, "share_of_its_oxygens_on_Hf": 0.35}}, "Si_O_Si_bridges": 45, "oxygens_on_one_Si": 5, "O_O_bonds": 0}, "structure_from_the_learned_potentials": {"cell_angstrom": [10.5, 10.5, 30.0], "elements": "O O O O O Si Si O Si Si Si Si O O O O O O Si O O O Si O Si Si O Si Si O O O O O O Si O O O O Si O O O O Si Si Si O O O Si Si Si O O O O O O O Si O O O Si O O Si Si O O Hf O O O Hf Hf O O O O Hf O O Hf O O Hf O Hf O O O Hf O O O O O Hf Hf O O O O O O O Hf O O O O O O O Hf Hf Hf Hf O O O O O Hf O O Hf Hf O O Hf Hf O O Hf Hf O Hf Hf O O O O O Zr O O O O O O O O O O O P P O P O Zr P O Zr Zr O", "tags": "00011101110100101100001110110011101000110001010010101100001001111000111112211211212111211122221112222112222221121112112221112222221211211211122111111111111111111111111111", "positions_angstrom": [[0.65, 7.372, 8.757], [7.923, 1.244, 8.986], [8.606, 9.774, 5.973], [2.784, 4.656, 16.737], [2.948, 9.391, 10.276], [8.104, 6.609, 10.03], [7.054, 9.508, 6.415], [4.833, 7.714, 10.924], [8.214, 2.81, 9.365], [6.973, 7.594, 12.626], [3.577, 5.791, 7.348], [3.802, 8.882, 11.509], [9.646, 9.429, 8.28], [1.666, 3.479, 5.421], [9.002, 7.913, 10.253], [0.365, 2.667, 7.519], [9.674, 4.466, 12.499], [3.531, 5.361, 11.376], [6.63, 6.561, 7.151], [2.725, 1.775, 7.042], [2.504, 6.864, 6.748], [7.392, 6.573, 8.595], [2.994, 2.356, 11.678], [2.111, 0.982, 11.535], [6.118, 2.689, 11.681], [6.426, 0.661, 8.723], [5.772, 0.209, 10.124], [9.989, 4.409, 10.922], [10.016, 9.482, 6.712], [9.395, 3.806, 5.648], [9.61, 2.956, 10.226], [8.983, 5.295, 10.037], [4.566, 10.062, 12.298], [0.58, 0.2, 6.529], [6.726, 1.284, 12.277], [1.262, 1.297, 7.532], [8.175, 3.65, 7.961], [7.003, 2.709, 5.722], [6.936, 3.184, 10.367], [2.533, 3.222, 10.368], [0.353, 3.848, 6.372], [1.536, 0.612, 8.961], [5.041, 6.431, 7.439], [4.588, 2.294, 11.378], [3.737, 4.37, 6.602], [4.19, 6.661, 12.005], [5.783, 1.675, 6.031], [3.136, 2.977, 6.037], [5.493, 6.466, 13.081], [4.432, 2.27, 5.304], [2.77, 2.906, 13.169], [7.929, 3.869, 6.374], [2.466, 4.822, 10.215], [1.715, 10.436, 10.376], [6.676, 9.743, 7.988], [6.801, 7.912, 6.246], [5.627, 1.62, 7.665], [6.175, 0.134, 5.589], [7.716, 7.648, 14.014], [0.434, 5.36, 6.989], [0.163, 8.031, 6.296], [10.243, 8.539, 9.477], [0.439, 9.472, 10.609], [6.141, 3.861, 12.785], [2.001, 1.53, 16.165], [0.928, 6.899, 7.202], [2.892, 5.455, 8.779], [7.207, 5.324, 6.264], [6.045, 10.435, 11.706], [5.929, 4.956, 13.932], [0.936, 5.11, 10.631], [3.124, 7.785, 12.564], [8.709, 0.034, 20.648], [1.488, 0.128, 22.683], [10.233, 8.233, 24.694], [6.472, 6.515, 20.839], [6.793, 7.387, 19.107], [3.236, 1.545, 23.167], [2.605, 7.976, 18.055], [10.226, 1.282, 21.142], [6.737, 0.175, 24.638], [4.879, 1.271, 18.693], [10.234, 6.793, 23.17], [7.724, 9.028, 16.54], [10.439, 6.688, 21.019], [6.54, 2.558, 18.619], [4.984, 7.908, 22.88], [3.122, 6.619, 21.056], [1.523, 0.392, 20.481], [7.329, 0.715, 17.71], [4.985, 9.381, 24.268], [8.496, 5.38, 22.684], [3.235, 0.176, 24.64], [8.482, 7.906, 22.882], [3.788, 0.711, 17.007], [3.122, 9.489, 20.722], [0.032, 1.428, 18.684], [6.731, 8.234, 24.696], [4.985, 2.659, 22.876], [6.736, 5.424, 24.639], [4.985, 4.131, 24.267], [1.36, 5.195, 20.552], [5.382, 8.941, 19.47], [10.238, 5.424, 24.643], [3.235, 5.426, 24.641], [3.236, 8.236, 24.694], [8.496, 0.128, 22.684], [1.487, 5.378, 22.684], [10.237, 0.174, 24.641], [0.744, 0.152, 17.161], [0.226, 3.578, 20.084], [8.485, 2.657, 22.881], [3.074, 4.237, 20.258], [0.076, 9.45, 20.348], [4.756, 6.235, 18.909], [1.484, 7.906, 22.883], [8.525, 2.773, 19.161], [4.708, 5.447, 16.889], [3.234, 6.796, 23.169], [6.733, 6.795, 23.17], [1.485, 9.381, 24.269], [10.365, 3.7, 17.658], [8.169, 8.74, 19.868], [3.248, 1.449, 21.063], [4.99, 0.132, 22.683], [10.237, 2.984, 24.691], [8.486, 9.38, 24.269], [6.733, 2.985, 24.693], [1.488, 2.656, 22.88], [1.488, 4.13, 24.268], [4.815, 0.281, 20.496], [3.237, 2.984, 24.693], [5.863, 3.98, 17.511], [4.854, 4.986, 20.623], [6.734, 1.547, 23.168], [0.877, 6.082, 18.731], [6.806, 0.846, 20.807], [8.488, 4.13, 24.268], [3.653, 7.913, 19.676], [5.975, 3.467, 20.248], [10.037, 7.737, 19.276], [10.236, 1.543, 23.167], [4.986, 5.381, 22.682], [4.383, 2.198, 15.928], [2.5, 9.502, 16.157], [5.446, 10.092, 16.411], [7.322, 5.189, 14.686], [7.969, 7.007, 15.972], [9.753, 0.669, 15.892], [6.322, 6.722, 16.989], [2.318, 0.322, 18.535], [7.27, 6.575, 11.42], [4.653, 4.757, 14.875], [3.914, 7.323, 16.07], [9.122, 2.036, 13.849], [9.566, 5.786, 15.751], [6.898, 9.108, 12.071], [0.78, 3.993, 15.085], [8.406, 2.856, 15.969], [10.023, 2.904, 18.898], [6.946, 10.33, 16.531], [0.028, 8.943, 17.729], [2.623, 7.984, 16.495], [1.42, 7.188, 16.008], [0.815, 5.326, 16.788], [8.705, 1.553, 15.23], [7.386, 0.642, 15.199], [9.362, 4.126, 14.434], [2.784, 3.139, 15.173], [8.551, 6.836, 18.187]]}, "structure_after_r2SCAN": {"cell_angstrom": [10.5, 10.5, 30.0], "elements": "O O O O O Si Si O Si Si Si Si O O O O O O Si O O O Si O Si Si O Si Si O O O O O O Si O O O O Si O O O O Si Si Si O O O Si Si Si O O O O O O O Si O O O Si O O Si Si O O Hf O O O Hf Hf O O O O Hf O O Hf O O Hf O Hf O O O Hf O O O O O Hf Hf O O O O O O O Hf O O O O O O O Hf Hf Hf Hf O O O O O Hf O O Hf Hf O O Hf Hf O O Hf Hf O Hf Hf O O O O O Zr O O O O O O O O O O O P P O P O Zr P O Zr Zr O", "tags": "00011101110100101100001110110011101000110001010010101100001001111000111112211211212111211122221112222112222221121112112221112222221211211211122111111111111111111111111111", "positions_angstrom": [[0.65, 7.372, 8.757], [7.923, 1.244, 8.986], [8.606, 9.774, 5.973], [2.708, 4.552, 16.541], [2.956, 9.364, 10.235], [8.137, 6.597, 10.004], [7.054, 9.508, 6.415], [4.825, 7.674, 10.868], [8.222, 2.803, 9.351], [6.989, 7.55, 12.562], [3.577, 5.791, 7.348], [3.805, 8.844, 11.468], [9.646, 9.429, 8.28], [1.666, 3.479, 5.421], [8.998, 7.921, 10.252], [0.365, 2.667, 7.519], [9.6, 4.46, 12.431], [3.562, 5.31, 11.346], [6.63, 6.561, 7.151], [2.725, 1.775, 7.042], [2.504, 6.864, 6.748], [7.392, 6.573, 8.595], [3.006, 2.342, 11.576], [2.138, 0.96, 11.499], [6.13, 2.653, 11.627], [6.426, 0.661, 8.723], [5.747, 0.188, 10.096], [10.001, 4.401, 10.884], [10.016, 9.482, 6.712], [9.395, 3.806, 5.648], [9.622, 2.953, 10.187], [9.07, 5.324, 9.956], [4.569, 10.017, 12.268], [0.58, 0.2, 6.529], [6.723, 1.247, 12.22], [1.262, 1.297, 7.532], [8.175, 3.65, 7.961], [7.003, 2.709, 5.722], [6.94, 3.182, 10.323], [2.578, 3.179, 10.235], [0.353, 3.848, 6.372], [1.536, 0.612, 8.961], [5.041, 6.431, 7.439], [4.601, 2.271, 11.322], [3.737, 4.37, 6.602], [4.189, 6.628, 11.963], [5.783, 1.675, 6.031], [3.136, 2.977, 6.037], [5.503, 6.436, 13.015], [4.432, 2.27, 5.304], [2.723, 2.966, 13.012], [7.929, 3.869, 6.374], [2.491, 4.782, 10.195], [1.728, 10.411, 10.358], [6.676, 9.743, 7.988], [6.801, 7.912, 6.246], [5.627, 1.62, 7.665], [6.175, 0.134, 5.589], [7.753, 7.599, 13.924], [0.434, 5.36, 6.989], [0.163, 8.031, 6.296], [10.243, 8.538, 9.478], [0.454, 9.456, 10.606], [6.191, 3.835, 12.703], [1.888, 1.416, 15.917], [0.928, 6.899, 7.202], [2.892, 5.455, 8.779], [7.207, 5.324, 6.264], [6.044, 10.395, 11.67], [5.907, 4.914, 13.836], [0.977, 5.051, 10.66], [3.121, 7.747, 12.514], [8.494, -0.081, 20.378], [1.268, -0.026, 22.409], [10.012, 8.079, 24.419], [6.285, 6.384, 20.611], [6.624, 7.272, 18.904], [3.016, 1.39, 22.893], [2.569, 7.908, 17.714], [10.003, 1.153, 20.852], [6.517, 0.02, 24.364], [4.718, 1.164, 18.466], [10.014, 6.639, 22.896], [7.611, 8.929, 16.415], [10.243, 6.539, 20.742], [6.393, 2.442, 18.457], [4.764, 7.753, 22.606], [2.925, 6.473, 20.787], [1.322, 0.288, 20.203], [7.213, 0.599, 17.567], [4.765, 9.226, 23.994], [8.276, 5.225, 22.41], [3.015, 0.021, 24.365], [8.262, 7.751, 22.608], [3.667, 0.593, 16.775], [2.898, 9.352, 20.437], [-0.105, 1.334, 18.363], [6.511, 8.079, 24.422], [4.764, 2.505, 22.602], [6.516, 5.27, 24.365], [4.765, 3.976, 23.993], [1.213, 5.062, 20.302], [5.198, 8.801, 19.276], [10.018, 5.27, 24.369], [3.015, 5.271, 24.367], [3.016, 8.081, 24.42], [8.276, -0.027, 22.41], [1.267, 5.223, 22.41], [10.017, 0.019, 24.367], [0.628, -0.001, 16.876], [0.11, 3.429, 19.831], [8.265, 2.502, 22.607], [2.917, 4.094, 19.951], [-0.115, 9.346, 20.06], [4.597, 6.129, 18.682], [1.264, 7.752, 22.609], [8.396, 2.698, 18.897], [4.62, 5.361, 16.705], [3.013, 6.641, 22.894], [6.512, 6.64, 22.896], [1.265, 9.226, 23.995], [10.252, 3.659, 17.428], [7.998, 8.608, 19.63], [3.039, 1.309, 20.786], [4.77, -0.022, 22.409], [10.017, 2.829, 24.417], [8.265, 9.225, 23.995], [6.513, 2.83, 24.418], [1.268, 2.502, 22.605], [1.267, 3.975, 23.994], [4.609, 0.136, 20.247], [3.017, 2.83, 24.419], [5.736, 3.88, 17.351], [4.675, 4.846, 20.373], [6.514, 1.392, 22.894], [0.835, 6.038, 18.504], [6.6, 0.742, 20.534], [8.268, 3.975, 23.994], [3.457, 7.783, 19.42], [5.85, 3.352, 20.081], [9.893, 7.63, 19.048], [10.016, 1.389, 22.893], [4.766, 5.226, 22.408], [4.292, 2.089, 15.727], [2.422, 9.405, 15.823], [5.337, 9.977, 16.238], [7.27, 5.143, 14.632], [7.924, 6.915, 15.878], [9.64, 0.526, 15.613], [6.21, 6.641, 16.807], [2.162, 0.183, 18.265], [7.279, 6.515, 11.367], [4.603, 4.671, 14.707], [3.875, 7.233, 15.744], [8.96, 1.96, 13.649], [9.533, 5.72, 15.579], [6.891, 9.06, 11.999], [0.691, 3.89, 14.917], [8.311, 2.714, 15.815], [9.894, 2.803, 18.624], [6.832, 10.223, 16.381], [-0.081, 8.776, 17.435], [2.582, 7.891, 16.159], [1.391, 7.071, 15.684], [0.768, 5.279, 16.589], [8.578, 1.437, 15.022], [7.252, 0.533, 15.04], [9.278, 4.038, 14.346], [2.689, 3.048, 15.021], [8.414, 6.687, 18.0]]}, "run_times": ["melt and quench of 2 cells with the learned potential PET-MAD, 64 runs (170 atoms): 2,089 to 5,265 s each on 4 vCPUs (AMD EPYC, Intel Xeon).", "r²SCAN relaxation, 128 runs (170 atoms): 126 to 1,198 s each on 16 vCPUs (AMD EPYC, Intel Xeon).", "HSE06 single point, 4 runs (170 atoms): 763 to 935 s each on 16 vCPUs (Intel Xeon)."]}